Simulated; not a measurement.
{"kind": "the pinning of a ferroelectric domain wall by a point defect", "material": "AlN", "phase": "wurtzite (P6₃mc), whose non-polar parent has flat hexagonal layers. That phase is assumed, and needn't be the stable one, nor switch in practice", "condition": "on its own relaxed lattice", "wall": "180° wall on (21-30), an IDB* with a kink every 2½ cells, whose step moves those kinks", "defect": "Zn in place of Al, with a charge of −1", "site": "at (0.333, 0.667, 0) of the non-polar parent's cell", "method": "Plane-wave PAW DFT at 0 K, with no applied field and no zero-point energy, in our DFT code, whose builds are named with the runs below. The main method is r²SCAN+rVV10, on whose forces the structures were relaxed. The periodic cell has 216 sites and two walls, and is 27 Å long. Its vectors are held at the clean cell's, midway through a step. The defect repeats every 8.2 Å along the wall, one to 82 Å², and every energy is for that area. A uniform background balances its charge, with no correction. Its images make a charged sheet, whose field can attract a wall that is more polarisable than a domain. One wall was put at 8 places, 1.0 Å apart. At each, the defect began on its own site, wherever the switching had carried that, and its diffusion wasn't searched. Deep in a domain the defect lies 8.5 Å or more from either wall. Each time DFT relaxed it, the learned potential PET-MAD then relaxed 11 shaken copies, and DFT tried the lowest other forms that it found, and those from the wall's other places, if any. A wall's stated distance leaves out any slide or lean of under a fifth of a step. At its lowest place, the host's moves and any empty site count from a clean cell whose wall lies only about there, which can shift them by 0.1 Å or more. A climbing elastic band joins each place to the next. It began on the clean wall's path, and on another too where PET-MAD found a lower one from other orders of the moving rows. The values in r²SCAN, PBEsol, LDA and HSE06 are single points on the main method's structures, stretched to each one's own lattice, which tend to agree better than separate relaxations would. Our DFT code's energies are on a shifted 2×2×1 k-mesh, at a cutoff of 540 eV (510 in HSE06). Its search for lower electronic states was on for each of those points, which were closed shells, without spin.", "numerical_checks": "For 55 cases in AlN, GaN and ZnO, a cell of 1.5 or 2 times the area, with longer columns, changed 54 bindings by 0.012 eV on average (7% of their mean size, and 0.15 eV at most, though some under 0.04 eV rose by half or more), and one by 0.22 eV, or 46% (GaN's N vacancy with a charge of +3, which took another form in the wider cell). But the barrier through the defect, less the clean wall's, fell in 46 of the 47 that have one, on average by about 100% of its mean size, and in nine enough to change its sign. For three defects in PbTiO₃, at 2.25 times the area, those two changes were 27% and 87%. For six at HfO₂'s Pbca wall, at twice the area, they were 7% and 104%, and for a charged vacancy the second changed sign. At another of HfO₂'s (010) walls three bindings fell by 8 to 38%, most for a charged vacancy that had held the wall partway through a step. So barriers, and such bindings, hold only for the cell that is named. Other walls of fluorites, and the niobates, hadn't been compared so. In 16 cases VASP's bindings on the same structures differed by 4% on average. Three times as many shaken copies changed none of 15 defects in AlN, HfO₂ and PbTiO₃ by over 1 meV, but shakes can miss a lower form altogether. Only fluorites can have had such starts, and the method says if they did. ", "series": ["The 180° wall on (21-30), an IDB* with a kink every 2½ cells, whose step moves those kinks, in AlN, on its own relaxed lattice, with a defect at (0.333, 0.667, 0) of the non-polar parent's cell, in a supercell of 216 sites, changing the defect", "The 180° wall on (21-30), an IDB* with a kink every 2½ cells, whose step moves those kinks, in AlN, with Zn in place of Al, with a charge of −1, at (0.333, 0.667, 0) of the non-polar parent's cell, changing the cell's width"], "lab_check": "No measured barrier or binding energy was found, nor any directly measured wall energy, so those are unchecked. The main method met five of six marks on walls' structure and gap, which were set beforehand. At GaN's (10-10) wall one domain's Ga layers lie 7.5 pm along c from the other's N layers, against a measured 8 ± 1 (7% less), and the wall expands by 4.7 pm, against 0 ± 4, which is the miss (1.7% of the planes' spacing; Labat et al., doi:10.1021/acsnano.5b03857). That plane is lower than (11-20), as is seen. The gap there is unchanged within 0.4%, where luminescence suggests a fall of 0.55% (arXiv:1607.04036). That met its mark only barely, so small changes of a gap shouldn't be trusted. In GaN with 31% Sc, the steps between facing columns are 2% larger for the metals, and 15% smaller for N, than those imaged in a film that its authors modelled at that share (arXiv:2312.08645).", "frame": "The wall lies in the xy plane, with the domain A above it and B below, and a step moves it upwards, so that B grows. From the non-polar parent, A's cations are shifted against its anions towards +x, and B's towards −x, and at a 90° wall both towards +z as well. A row is a line of atoms along x.", "meanings": "The binding energy is how far the lowest of the wall's places lies below the defect deep in the domain that it prefers. It's about zero or negative for a defect that repels the wall. The highest climb is the largest rise from any place to a later one as the wall passes, where steps beyond those calculated are taken to have the clean barrier.", "binding_energy_eV": {"r²SCAN+rVV10": 0.037, "r²SCAN": 0.035, "PBEsol": 0.043, "LDA": 0.04, "HSE06": 0.041}, "energy_deep_in_B_less_that_deep_in_A_eV": {"r²SCAN+rVV10": 0.0, "r²SCAN": 0.0, "PBEsol": 0.0, "LDA": 0.0, "HSE06": 0.0}, "clean_wall's_barrier_eV": {"r²SCAN+rVV10": 1.025, "r²SCAN": 1.027, "PBEsol": 0.94, "LDA": 0.976, "HSE06": 1.011}, "barrier_of_the_step_through_the_defect_upwards_and_downwards_eV": {"r²SCAN+rVV10": [0.927, 0.934], "r²SCAN": [0.937, 0.943], "PBEsol": [0.855, 0.86], "LDA": [0.887, 0.892], "HSE06": [0.927, 0.934]}, "highest_climb_to_pass_the_defect_upwards_and_downwards_eV": {"r²SCAN+rVV10": [1.195, 1.167], "r²SCAN": [1.198, 1.173], "PBEsol": [1.105, 1.068], "LDA": [1.132, 1.098], "HSE06": [1.19, 1.157]}, "agreement": "The methods agree on the sign of the defect's binding energy to the wall, and span 19% of the largest value. The methods agree on the sign of the barrier of the step through the defect, as the mean of its two directions, less the clean wall's, and span 14% of the largest value. The methods agree on the sign of the highest climb to pass the defect, in the harder direction, less the clean wall's barrier, and span 13% of the largest value.", "as_the_wall_passes": {"states": ["defect deep in A", "wall 3.4 Å below the defect", "top of band 1", "wall 2.4 Å below the defect", "top of band 2", "wall 1.4 Å below the defect", "top of band 3", "wall 0.3 Å below the defect", "top of band 4", "wall 0.7 Å above the defect", "top of band 5", "wall 1.7 Å above the defect", "top of band 6", "wall 2.7 Å above the defect", "top of band 7", "wall 3.7 Å above the defect", "defect deep in B"], "energies_eV": {"r²SCAN+rVV10": [0.0, -0.031, 1.03, 0.084, 1.078, -0.037, 1.0, 0.051, 0.978, 0.044, 1.158, 0.174, 1.141, 0.106, 1.061, -0.009, 0.0], "r²SCAN": [0.0, -0.032, 1.03, 0.083, 1.084, -0.035, 1.005, 0.053, 0.99, 0.047, 1.164, 0.172, 1.142, 0.104, 1.062, -0.009, 0.0], "PBEsol": [0.0, -0.024, 0.946, 0.079, 0.988, -0.043, 0.908, 0.037, 0.891, 0.031, 1.062, 0.159, 1.048, 0.096, 0.974, -0.006, 0.0], "LDA": [0.0, -0.024, 0.983, 0.079, 1.019, -0.04, 0.947, 0.04, 0.927, 0.035, 1.092, 0.162, 1.084, 0.097, 1.01, -0.006, 0.0], "HSE06": [0.0, -0.03, 1.013, 0.08, 1.071, -0.041, 0.981, 0.044, 0.971, 0.038, 1.148, 0.166, 1.125, 0.1, 1.045, -0.008, 0.0]}}, "in_r²SCAN+rVV10": {"clean_wall_energy_mJ_per_m2": 292, "single_domain": {"lattice_Å": {"a": 3.104, "c": 4.973}, "change_of_polarisation_as_the_wall_passes_by_Berry_phases_µC_per_cm2": 269.7}, "deep_in_A": {"Zn in place of Al": {"distances_to_the_nearest_counter_ions_Å": [2.01, 2.01, 2.02, 2.02, 3.1], "Bader_charge": 1.09}, "furthest_move_of_a_host_atom": "N, by 0.13 Å"}, "deep_in_B": {"Zn in place of Al": {"distances_to_the_nearest_counter_ions_Å": [2.01, 2.01, 2.02, 2.02, 3.1], "Bader_charge": 1.09}, "furthest_move_of_a_host_atom": "N, by 0.13 Å"}, "at_the_lowest_of_the_wall's_places": {"Zn in place of Al": {"distances_to_the_nearest_counter_ions_Å": [1.98, 1.98, 2.01, 2.12, 3.05], "Bader_charge": 1.09}, "furthest_move_of_a_host_atom": "N, by 0.17 Å"}}, "from_the_last_filled_level_to_the_first_empty_one_on_the_k-mesh_deep_in_A_deep_in_B_and_at_the_lowest_place_eV": {"about": "The charged sheet bends the bands across this cell, which can narrow these by 1 eV or more, and in a squat cell its images can widen them. So they're neither the crystal's gap nor a lone defect's level.", "r²SCAN+rVV10": [4.69, 4.69, 4.57], "HSE06": [5.51, 5.51, 5.37], "with_the_walls_and_no_defect": {"r²SCAN+rVV10": 5.59, "HSE06": 6.35}}, "structure_in_r²SCAN+rVV10": {"about": "The atoms within 3.9 Å of the defect at the lowest of the wall's places, in Å from it.", "atoms": ["Zn 0.000 0.000 0.000", "N -0.590 1.861 0.310", "N -0.591 -1.265 1.403", "N -0.033 -0.626 -1.912", "N 2.122 -0.019 -0.069", "Al 1.835 -0.607 -1.799", "Al -2.442 -1.184 1.307", "Al -2.437 1.749 0.284", "N -3.050 0.003 -0.008", "Al 0.041 2.336 1.976", "Al 0.040 -0.609 3.000", "Al 2.536 -1.183 1.286", "Al 2.539 1.735 0.268", "Al 0.040 -2.942 0.970", "Al 0.031 2.941 -1.037", "Al -0.630 -2.324 -2.154", "Al -0.645 0.580 -3.135", "N -0.545 1.158 3.347", "N 1.944 2.332 1.979", "N 1.942 -0.602 3.002", "Al -3.112 -0.601 -1.785", "N -0.529 -3.528 -0.720", "N 1.937 -2.946 0.968", "N -0.068 2.332 -2.833", "N 1.953 2.926 -1.057"]}, "run_times": ["r²SCAN+rVV10 relaxation of the unit cell in our DFT code, with starts or steps proposed by the learned potential PET-MAD, and its Berry phases (4 atoms): 26 s on 8 vCPUs (AMD EPYC).", "r²SCAN+rVV10 relaxations and elastic bands of a clean wall in our DFT code, with starts or steps proposed by the learned potential PET-MAD (108 atoms): 710 s on 8 vCPUs (AMD EPYC).", "r²SCAN+rVV10 single points in our DFT code, with a search for lower electronic states, 2 runs (108 to 216 atoms): 142 to 404 s each on 8 vCPUs (AMD EPYC).", "r²SCAN+rVV10 relaxations and elastic bands of the clean wall in the defect's cell, in our DFT code, with starts or steps proposed by the learned potential PET-MAD (216 atoms): 2,170 s on 16 vCPUs (AMD EPYC).", "r²SCAN+rVV10 relaxations of the defect with the wall at one place, in our DFT code, with starts or steps proposed by the learned potential PET-MAD, 10 runs (216 atoms): 122 to 184 s each on 16 vCPUs (AMD EPYC).", "r²SCAN+rVV10 relaxations in our DFT code, where the defect's forms at the wall's places differed, from each other's: 7 s on 16 vCPUs (AMD EPYC).", "r²SCAN+rVV10 elastic bands of one step of the wall, in our DFT code, with starts or steps proposed by the learned potential PET-MAD, 7 runs (216 atoms): 715 to 1,843 s each on 16 vCPUs (AMD EPYC, Intel Xeon).", "r²SCAN relaxation of the unit cell in our DFT code, with starts or steps proposed by the learned potential PET-MAD, and its Berry phases (4 atoms): 22 s on 8 vCPUs (AMD EPYC).", "r²SCAN single points in our DFT code, with a search for lower electronic states (216 atoms): 356 s on 8 vCPUs (AMD EPYC).", "PBEsol relaxation of the unit cell in our DFT code, with starts or steps proposed by the learned potential PET-MAD, and its Berry phases (4 atoms): 20 s on 8 vCPUs (AMD EPYC).", "PBEsol single points in our DFT code, with a search for lower electronic states (216 atoms): 223 s on 8 vCPUs (AMD EPYC).", "LDA relaxation of the unit cell in our DFT code, with starts or steps proposed by the learned potential PET-MAD, and its Berry phases (4 atoms): 17 s on 8 vCPUs (AMD EPYC).", "LDA single points in our DFT code, with a search for lower electronic states (216 atoms): 212 s on 8 vCPUs (AMD EPYC).", "HSE06 relaxation of the unit cell in our DFT code, with starts or steps proposed by the learned potential PET-MAD (4 atoms): 19 s on 8 vCPUs (AMD EPYC).", "HSE06 single points in our DFT code, with a search for lower electronic states, 2 runs (216 atoms): 95 to 179 s each on one H200.", "r²SCAN+rVV10 single points in our DFT code, with a search for lower electronic states (216 atoms): 870 s on 16 vCPUs (AMD EPYC).", "r²SCAN single points in our DFT code, with a search for lower electronic states (216 atoms): 605 s on 16 vCPUs (AMD EPYC).", "PBEsol single points in our DFT code, with a search for lower electronic states (216 atoms): 398 s on 16 vCPUs (AMD EPYC).", "LDA single points in our DFT code, with a search for lower electronic states (216 atoms): 412 s on 16 vCPUs (AMD EPYC)."]}